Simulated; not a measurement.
{"formula": "Y4Mg3Ru2", "space_group": "P2/m", "property": "Mössbauer parameters", "of": {"nucleus": "99Ru"}, "method": {"name": "r²SCAN", "program": "dft", "known_error": "In our tests its isomer shifts missed 11 measured ones by 0.06 mm/s on average, of a range of 1.9."}, "notes": ["The parameters are for atoms at rest. Velocities are for the γ ray of 89.4 keV. The coupling is eQVzz, for the excited level's tabulated quadrupole moment Q of +231 mb (Stone, IAEA, INDC(NDS)-0833, 2021).", "The isomer shift is against Ru metal, from the density at the nucleus by a straight line that is fitted to the measured shifts of 11 sites. Four of those are complex ions, which we calculated in salts of our own choice. We haven't compared this nucleus's calculated couplings with measured ones."], "structure": {"cell": {"a": 7.357, "b": 3.991, "c": 8.156, "beta": 109.68}, "sites": [["Y", "2m", 0.091, 0, 0.7331], ["Y", "2m", 0.402, 0, 0.1866], ["Mg", "1b", 0, 0.5, 0], ["Mg", "2n", 0.2875, 0.5, 0.5085], ["Ru", "2n", 0.3487, 0.5, 0.8749]], "relaxed_in": "r²SCAN", "starting_structure": "a calculated one, made by putting other elements into a structure from the Materials Project or the Crystallography Open Database and relaxing it with the learned potential PET-OMat"}, "values": {"sites": {"Ru": {"isomer_shift_mm_per_s": 0.2, "quadrupole_coupling_mm_per_s": -0.53, "Vzz_1e21_V_per_m2": -6.9, "asymmetry": 0.58, "Vzz_axis": "at 74° to its shortest bond (to Ru)"}}}, "ground_state": {"method": "r²SCAN", "program": "dft", "energy_above_hull_meV_per_atom": 58, "magnetic_order": "none"}, "notes_on_the_results": {"notes": ["By Löwdin's projections, Ru's d orbitals hold 7.65 electrons, and dxy + dx²−y² − (dxz + dyz)/2 − dz² is +0.02, with z along the axis of Vzz. These counts move charge from anions to cations, so they compare only between sites with like neighbours, and to about 0.03 electron. A positive imbalance makes Vzz more positive, but uneven p orbitals, which aren't counted, often outweigh it."]}, "run_times": {"this_property": ["r²SCAN single point with electric field gradients, 2 runs (9 atoms): 17 s (840 k-points) and 33 s (1,836 k-points) on 16 vCPUs (AMD EPYC).", "r²SCAN single point (9 atoms, 420 k-points): 16 s on 16 vCPUs (AMD EPYC).", "Together these used 18 vCPU-minutes."]}}